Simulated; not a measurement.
{"formula": "Ni6SnSb", "space_group": "Pmm2", "property": "Mössbauer parameters", "of": {"nucleus": "119Sn"}, "method": {"name": "r²SCAN", "program": "dft", "known_error": "In our tests its isomer shifts missed 27 measured ones by 0.12 mm/s on average, and its splittings were typically a quarter off, and too large for tin(II)."}, "notes": ["The parameters are for atoms at rest. Velocities are for the γ ray of 23.87 keV. The splitting has the sign of eQVzz, for the excited level's tabulated quadrupole moment Q of −132 mb (Stone, IAEA, INDC(NDS)-0833, 2021).", "The isomer shift is against CaSnO₃ or SnO₂, from the density at the nucleus by a straight line that is fitted to the measured shifts of 27 sites. How well it ranks similar crystals hasn't been tested.", "Spin–orbit coupling is left out, which can move the gradients at and beside Sn and Sb. In our tests it moved some heavy elements' by next to nothing, and Bi's in Bi₂Se₃ by over half.", "Where the asymmetry is near 1, the signs and Vzz's axis say little."], "structure": {"cell": {"a": 4.238, "b": 5.272, "c": 4.484}, "sites": [["Ni", "1a", 0, 0, 0], ["Ni", "1d", 0.5, 0.5, 0.3822], ["Ni", "2g", 0, 0.2482, 0.5165], ["Ni", "2h", 0.5, 0.2468, 0.8611], ["Sn", "1b", 0, 0.5, 0.0127], ["Sb", "1c", 0.5, 0, 0.3643]], "relaxed_in": "r²SCAN", "starting_structure": "a calculated one from the Materials Project"}, "values": {"sites": {"Sn": {"isomer_shift_mm_per_s": 1.25, "quadrupole_splitting_mm_per_s": 0.05, "Vzz_1e21_V_per_m2": 0.48, "asymmetry": 0.99}}}, "ground_state": {"method": "r²SCAN", "program": "dft", "energy_above_hull_meV_per_atom": 17, "magnetic_order": "none"}, "notes_on_the_results": {"notes": ["At Sn the asymmetry is so near 1 that the quadrupole splitting and Vzz have no sign.", "By Löwdin's projections, Sn's valence shell holds 1.42 s and 3.22 p electrons, of which the p orbital along the axis of Vzz holds 1.09 electrons, and the two across it 1.07 each on average. These counts move charge from anions to cations, so they compare only between sites with like neighbours, and to about 0.03 electron. In our tests an imbalance of under 0.2 electron followed the gradient poorly. In a few test crystals an s electron was worth about +3.6 mm/s of shift, and a p electron −0.4."]}, "run_times": {"this_property": ["r²SCAN single point with electric field gradients, 2 runs (8 atoms): 25 s (1,872 k-points) and 39 s (3,960 k-points) on 16 vCPUs (AMD EPYC).", "r²SCAN single point (8 atoms, 882 k-points): 77 s on 4 vCPUs (AMD EPYC).", "Together these used 22 vCPU-minutes."]}}